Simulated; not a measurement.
{"subject": "Diffusion of F in place of O, with one O vacancy, at charge +3, along the (-111) twin boundary of HfO2 (monoclinic)", "series": ["Vacancies, alone or with a guest, diffusing along the (-111) twin boundary of HfO2 (monoclinic), in which the moving element or its charge changes", "Diffusion of F in place of O, with one O vacancy, at charge +3, along grain boundaries of HfO2 (monoclinic), in which the boundary changes"], "method": "Plane-wave PAW r²SCAN, at a cutoff of 570 eV, with no spin–orbit coupling, zero-point energy, tunnelling or entropy. The periodic cell has 360 sites and one defect, 11.9 Å from its images. Its size is fixed, as are the atoms at its second boundary, 17.0 Å away on one side and 14.4 Å on the other side. The perfect crystal's cell has 240 sites, and meshes that are about as dense. A learned potential proposed the defect's forms and the hops between them, some of several atoms at once, within about 4.5 Å of the boundary. An optimiser of ours then relaxed on r²SCAN's forces the forms that might be lowest, and the forms and saddles of the lowest routes, aiming at 0.03 eV/Å, on 2 k-points and with a Gaussian smearing of 0.01 eV. Those runs had no spin. Hops in which atoms pass from site to site in a ring round the cell were left out. Each relaxed hop was traced from end to end, in steps that move no atom by more than about 0.7 Å, so a short one may have no points but its ends and its top. No frequencies were calculated. Each energy is a single point on 2 k-points, with a search for lower electronic states, extrapolated from a smearing of 0.01 eV. In the hybrids that search is the program's lighter one. The other methods are such single points on r²SCAN's deciding structures, on 2 k-points, scaled to their own volume of HfO2: HSE06 (510 eV, lengths × 1), DD-PBE0 (510 eV, lengths × 1.001) and PBEsol (510 eV, lengths × 0.9974). Lengths, charges and moments are r²SCAN's. DD-PBE0 is a dielectric-dependent hybrid, whose share of exact exchange, 0.22, is one over r²SCAN's electronic permittivity of the host. The cell's charge is fixed, on a uniform background, with no correction for its images. Levels are means over the k-points, counted from the perfect crystal's valence edge. One with little share near the defect is the host's. The cell's charge bends the bands, and so shifts them by tenths of an eV or more. A route is a chain of hops that carries F on without end, at least partly along the named direction, and its migration barrier is its highest point over that defect's lowest form. A guest and its vacancy or extra atom travel together, within about half the cell's width, so routes on which they part are left out. Of the host's atoms only O was sent from site to site, so forms and routes with antisites weren't sought, though any that turned up count. They could raise or lower the barrier. Each migration barrier counts from the lowest state in its own cell, so where the boundary binds the mover it can have a higher one than the crystal and still carry more.", "known_errors": "In random cases with a gap, a second search, twice as hard and on another potential, changed the easiest direction's value by 0.14 eV on average (10% of the mean value), and by over 0.1 eV in 2 of 12, and the other direction's by 0.05 eV on average (3% of the mean value), and by over 0.1 eV in 1 of 10. In tests, mostly of metals' grain boundaries, a new search in a cell of about twice the area changed the easiest direction's value by 0.15 eV on average (8% of the mean value), and by over 0.1 eV in 7 of 12, and the other direction's by 0.13 eV on average (6% of the mean value), and by over 0.1 eV in 3 of 11. One ordered boundary or interface at 0 K isn't a real one, which is more disordered and has many routes.", "lab_check": "This sort missed its lab check, of migration barriers in oxides. The mean error of r²SCAN was 2.69 eV for 6 measured activation energies, none in HfO₂ (75% of their size, with all of ours too low). Differences between movers in one oxide were off by 2.33 eV, or 166% of their measured size. A measured one can include the cost of forming the defect, which a migration barrier doesn't.", "clean_boundary": {"method": "r²SCAN", "crystal": "monoclinic", "disorientation_deg": 105.09, "energy_J_m2": 0.937, "excess_volume_A": -0.03, "work_of_separation_J_m2": 1.58, "roomiest_hole_radius_A": 2.1, "roomiest_hole_radius_in_the_bulk_A": 2.03, "repeat_in_coincidence_cells": 1, "found_by": "A search of 1,698 trials on interatomic potentials, ranked by the learned PET-MAD, varied the grains' slide, the boundary's number of atoms and its repeat, at the crystal's composition. r²SCAN relaxed the lowest candidates, and this is the lowest of those that ended soundly, or the simplest that ties with it.", "electron's_potential_in_the_upper_grain_over_the_lower_eV": 0.12}, "gap_of_the_perfect_crystal_eV": {"r²SCAN": 4.59, "HSE06": 5.68, "DD-PBE0": 6.15, "PBEsol": 4.0}, "doubts": ["Some of these results are doubtful; see the notes after them."], "in_the_perfect_crystal": [{"defect": "F in place of O, with one O vacancy", "searched": {"PET-MAD": {"starts": 105, "forms": 80, "paths": 368}, "r²SCAN": {"forms": 20, "paths": 5, "further_tops_looked_at": 1}}, "forms": [{"form": "A", "F": {"neighbours_A": {"Hf": [2.16, 2.18, 2.26], "O": [2.48, 2.52, 2.66]}, "next_atom_beyond_those_A": 2.72, "Voronoi_volume_A3": 13.1, "from_the_nearest_O_site_A": 0.09, "Bader_charge_e": -0.8}, "emptiest_O_site_before_it_was_emptied": {"neighbours_A": {"Hf": [2.04, 2.05, 2.14]}, "next_atom_beyond_those_A": 2.53, "Voronoi_volume_A3": 13.2}, "nearest_atom_to_that_site_now_A": 2.16, "F_to_that_A": 4.01, "levels": {"r²SCAN": {"highest_filled": {"eV": 0.0, "share_near_the_defect": 0.03}, "lowest_empty": {"eV": 4.01, "share_near_the_defect": 0.83}}, "HSE06": {"highest_filled": {"eV": 0.01, "share_near_the_defect": 0.03}, "lowest_empty": {"eV": 5.07, "share_near_the_defect": 0.84}}}, "over_the_lowest_form_eV": {"r²SCAN": 0.0}}, {"form": "B", "F": {"neighbours_A": {"Hf": [2.15, 2.18, 2.27], "O": [2.49, 2.54, 2.66]}, "next_atom_beyond_those_A": 2.74, "Voronoi_volume_A3": 13.4, "from_the_nearest_O_site_A": 0.1, "Bader_charge_e": -0.8}, "emptiest_O_site_before_it_was_emptied": {"neighbours_A": {"Hf": [2.04, 2.05, 2.14]}, "next_atom_beyond_those_A": 2.53, "Voronoi_volume_A3": 13.2}, "nearest_atom_to_that_site_now_A": 2.16, "F_to_that_A": 6.71, "levels": {"r²SCAN": {"highest_filled": {"eV": 0.0, "share_near_the_defect": 0.04}, "lowest_empty": {"eV": 3.99, "share_near_the_defect": 0.83}}, "HSE06": {"highest_filled": {"eV": 0.01, "share_near_the_defect": 0.04}, "lowest_empty": {"eV": 5.05, "share_near_the_defect": 0.83}}}, "over_the_lowest_form_eV": {"r²SCAN": 0.04}}, {"form": "C", "F": {"neighbours_A": {"Hf": [2.16, 2.19, 2.27], "O": [2.49, 2.54, 2.68]}, "next_atom_beyond_those_A": 2.73, "Voronoi_volume_A3": 13.3, "from_the_nearest_O_site_A": 0.08, "Bader_charge_e": -0.8}, "emptiest_O_site_before_it_was_emptied": {"neighbours_A": {"Hf": [2.04, 2.05, 2.14]}, "next_atom_beyond_those_A": 2.53, "Voronoi_volume_A3": 13.2}, "nearest_atom_to_that_site_now_A": 2.17, "F_to_that_A": 3.98, "levels": {"r²SCAN": {"highest_filled": {"eV": -0.01, "share_near_the_defect": 0.02}, "lowest_empty": {"eV": 3.96, "share_near_the_defect": 0.84}}}, "over_the_lowest_form_eV": {"r²SCAN": 0.05}}, {"form": "D", "F": {"neighbours_A": {"Hf": [2.16, 2.22, 2.33], "O": [2.53, 2.57, 2.6, 2.68]}, "next_atom_beyond_those_A": 2.83, "Voronoi_volume_A3": 14.5, "from_the_nearest_O_site_A": 0.24, "Bader_charge_e": -0.81}, "emptiest_O_site_before_it_was_emptied": {"neighbours_A": {"Hf": [2.04, 2.05, 2.14]}, "next_atom_beyond_those_A": 2.53, "Voronoi_volume_A3": 13.2}, "nearest_atom_to_that_site_now_A": 2.16, "F_to_that_A": 2.62, "levels": {"r²SCAN": {"highest_filled": {"eV": -0.01, "share_near_the_defect": 0.02}, "lowest_empty": {"eV": 3.92, "share_near_the_defect": 0.84}}}, "over_the_lowest_form_eV": {"r²SCAN": 0.27}}, {"form": "E", "F": {"neighbours_A": {"Hf": [2.13, 2.24, 2.36], "O": [2.47, 2.51, 2.65]}, "next_atom_beyond_those_A": 2.81, "Voronoi_volume_A3": 14.7, "from_the_nearest_O_site_A": 0.26, "Bader_charge_e": -0.81}, "emptiest_O_site_before_it_was_emptied": {"neighbours_A": {"Hf": [2.04, 2.05, 2.14]}, "next_atom_beyond_those_A": 2.53, "Voronoi_volume_A3": 13.2}, "nearest_atom_to_that_site_now_A": 2.2, "F_to_that_A": 2.61, "levels": {"r²SCAN": {"highest_filled": {"eV": -0.01, "share_near_the_defect": 0.02}, "lowest_empty": {"eV": 3.85, "share_near_the_defect": 0.87}}}, "over_the_lowest_form_eV": {"r²SCAN": 0.33}}], "main_hops": [{"hop": 1, "between_forms": ["D", "E"], "atoms_that_move_A": [["F", 2.4]], "F_at_the_top": {"neighbours_A": {"Hf": [2.02]}, "next_atom_beyond_those_A": 2.54, "Voronoi_volume_A3": 15.8, "Bader_charge_e": -0.81}, "levels": {"r²SCAN": {"highest_filled": {"eV": -0.01, "share_near_the_defect": 0.02}, "lowest_empty": {"eV": 4.37, "share_near_the_defect": 0.77}}}, "top_over_its_two_ends_eV": {"r²SCAN": [0.55, 0.5]}, "top_over_the_lowest_form_eV": {"r²SCAN": 0.83}}, {"hop": 2, "between_forms": ["one that isn't listed", "one that isn't listed"], "atoms_that_move_A": [["O", 2.48]], "O_at_the_top": {"neighbours_A": {"Hf": [2.05, 2.23]}, "next_atom_beyond_those_A": 2.55, "Voronoi_volume_A3": 15.0, "Bader_charge_e": -1.38}, "levels": {"r²SCAN": {"highest_filled": {"eV": -0.0, "share_near_the_defect": 0.05}, "lowest_empty": {"eV": 4.24, "share_near_the_defect": 0.81}}}, "top_over_the_lowest_form_eV": {"r²SCAN": 0.93}}, {"hop": 3, "between_forms": ["one that isn't listed", "D"], "atoms_that_move_A": [["O", 2.19]], "O_at_the_top": {"neighbours_A": {"Hf": [1.89, 1.93]}, "next_atom_beyond_those_A": 2.42, "Voronoi_volume_A3": 15.5, "Bader_charge_e": -1.29}, "levels": {"r²SCAN": {"highest_filled": {"eV": -0.02, "share_near_the_defect": 0.04}, "lowest_empty": {"eV": 4.71, "share_near_the_defect": 0.13}}}, "top_over_the_lowest_form_eV": {"r²SCAN": 0.95}}, {"hop": 4, "between_forms": ["A", "one that isn't listed"], "atoms_that_move_A": [["O", 2.25]], "O_at_the_top": {"neighbours_A": {"Hf": [1.9, 1.9]}, "next_atom_beyond_those_A": 2.53, "Voronoi_volume_A3": 15.7, "Bader_charge_e": -1.29}, "levels": {"r²SCAN": {"highest_filled": {"eV": -0.0, "share_near_the_defect": 0.2}, "lowest_empty": {"eV": 4.72, "share_near_the_defect": 0.15}}, "HSE06": {"highest_filled": {"eV": -0.0, "share_near_the_defect": 0.1}, "lowest_empty": {"eV": 5.83, "share_near_the_defect": 0.15}}}, "top_over_the_lowest_form_eV": {"r²SCAN": 0.97}}, {"hop": 5, "between_forms": ["A", "E"], "atoms_that_move_A": [["O", 2.42]], "O_at_the_top": {"neighbours_A": {"Hf": [2.05, 2.19]}, "next_atom_beyond_those_A": 2.65, "Voronoi_volume_A3": 15.2, "Bader_charge_e": -1.38}, "levels": {"r²SCAN": {"highest_filled": {"eV": -0.01, "share_near_the_defect": 0.04}, "lowest_empty": {"eV": 4.12, "share_near_the_defect": 0.84}}, "HSE06": {"highest_filled": {"eV": 0.0, "share_near_the_defect": 0.03}, "lowest_empty": {"eV": 5.15, "share_near_the_defect": 0.85}}}, "top_over_its_two_ends_eV": {"r²SCAN": [1.0, 0.67]}, "top_over_the_lowest_form_eV": {"r²SCAN": 1.0}}], "lowest_route_in_any_direction": {"hops_in_a_repeat": 10, "repeat_A": 5.18, "highest_hop": 5, "migration_barrier_eV": {"r²SCAN": 1.0, "HSE06": 1.03, "DD-PBE0": 1.02, "PBEsol": 0.96}}}], "at_the_boundary": [{"defect": "F in place of O, with one O vacancy", "searched": {"PET-MAD": {"starts": 292, "forms": 260, "paths": 247}, "r²SCAN": {"forms": 42, "paths": 22, "further_tops_looked_at": 10}}, "forms": [{"form": "A", "F": {"height_A": 0.21, "neighbours_A": {"Hf": [2.08, 2.2, 2.32], "O": [2.36, 2.5, 2.56, 2.61]}, "next_atom_beyond_those_A": 2.73, "Voronoi_volume_A3": 12.2, "from_the_nearest_O_site_A": 0.14, "Bader_charge_e": -0.79}, "emptiest_O_site_before_it_was_emptied": {"height_A": 1.21, "neighbours_A": {"Hf": [2.08, 2.08, 2.18]}, "next_atom_beyond_those_A": 2.47, "Voronoi_volume_A3": 13.2}, "nearest_atom_to_that_site_now_A": 2.06, "F_to_that_A": 5.35, "levels": {"r²SCAN": {"highest_filled": {"eV": 0.3, "share_near_the_defect": 0.0}, "lowest_empty": {"eV": 4.15, "share_near_the_defect": 0.49}}, "HSE06": {"highest_filled": {"eV": 0.3, "share_near_the_defect": 0.0}, "lowest_empty": {"eV": 5.19, "share_near_the_defect": 0.5}}}, "over_the_lowest_form_eV": {"r²SCAN": 0.0}}, {"form": "B", "F": {"height_A": 0.96, "neighbours_A": {"Hf": [2.13, 2.23, 2.42], "O": [2.43, 2.55, 2.57, 2.71, 2.72]}, "next_atom_beyond_those_A": 2.74, "Voronoi_volume_A3": 13.3, "from_the_nearest_O_site_A": 0.16, "Bader_charge_e": -0.8}, "emptiest_O_site_before_it_was_emptied": {"height_A": 0.19, "neighbours_A": {"Hf": [1.99, 2.05, 2.12]}, "next_atom_beyond_those_A": 2.4, "Voronoi_volume_A3": 11.9}, "nearest_atom_to_that_site_now_A": 2.08, "F_to_that_A": 2.95, "levels": {"r²SCAN": {"highest_filled": {"eV": 0.29, "share_near_the_defect": 0.0}, "lowest_empty": {"eV": 3.94, "share_near_the_defect": 0.69}}, "HSE06": {"highest_filled": {"eV": 0.31, "share_near_the_defect": 0.0}, "lowest_empty": {"eV": 4.97, "share_near_the_defect": 0.71}}}, "over_the_lowest_form_eV": {"r²SCAN": 0.02}}, {"form": "C", "F": {"height_A": 0.23, "neighbours_A": {"Hf": [2.1, 2.21, 2.27], "O": [2.38, 2.53, 2.54, 2.58]}, "next_atom_beyond_those_A": 2.75, "Voronoi_volume_A3": 12.8, "from_the_nearest_O_site_A": 0.16, "Bader_charge_e": -0.8}, "emptiest_O_site_before_it_was_emptied": {"height_A": 1.0, "neighbours_A": {"Hf": [2.03, 2.1, 2.21]}, "next_atom_beyond_those_A": 2.46, "Voronoi_volume_A3": 12.7}, "nearest_atom_to_that_site_now_A": 2.07, "F_to_that_A": 2.93, "levels": {"r²SCAN": {"highest_filled": {"eV": 0.29, "share_near_the_defect": 0.0}, "lowest_empty": {"eV": 3.97, "share_near_the_defect": 0.75}}}, "over_the_lowest_form_eV": {"r²SCAN": 0.13}}, {"form": "D", "F": {"height_A": 0.9, "neighbours_A": {"Hf": [2.19, 2.28, 2.42], "O": [2.5, 2.65, 2.65, 2.68, 2.74]}, "next_atom_beyond_those_A": 2.83, "Voronoi_volume_A3": 14.6, "from_the_nearest_O_site_A": 0.23, "Bader_charge_e": -0.82}, "emptiest_O_site_before_it_was_emptied": {"height_A": 0.48, "neighbours_A": {"Hf": [2.08, 2.11, 2.12]}, "next_atom_beyond_those_A": 2.45, "Voronoi_volume_A3": 12.9}, "nearest_atom_to_that_site_now_A": 1.88, "F_to_that_A": 2.39, "levels": {"r²SCAN": {"highest_filled": {"eV": 0.3, "share_near_the_defect": 0.0}, "lowest_empty": {"eV": 4.05, "share_near_the_defect": 0.68}}}, "over_the_lowest_form_eV": {"r²SCAN": 0.55}}, {"form": "E", "F": {"height_A": 0.97, "neighbours_A": {"Hf": [2.15, 2.28, 2.43], "O": [2.42, 2.56, 2.57, 2.7]}, "next_atom_beyond_those_A": 2.82, "Voronoi_volume_A3": 13.7, "from_the_nearest_O_site_A": 0.13, "Bader_charge_e": -0.81}, "emptiest_O_site_before_it_was_emptied": {"height_A": 1.59, "neighbours_A": {"Hf": [2.1, 2.16, 2.18, 2.22]}, "next_atom_beyond_those_A": 2.51, "Voronoi_volume_A3": 11.5}, "nearest_atom_to_that_site_now_A": 2.17, "F_to_that_A": 2.76, "levels": {"r²SCAN": {"highest_filled": {"eV": 0.3, "share_near_the_defect": 0.0}, "lowest_empty": {"eV": 3.54, "share_near_the_defect": 0.8}}}, "over_the_lowest_form_eV": {"r²SCAN": 1.49}}], "main_hops": [{"hop": 1, "between_forms": ["B", "C"], "atoms_that_move_A": [["F", 2.8]], "F_at_the_top": {"height_A": 0.5, "neighbours_A": {"Hf": [2.39, 2.66, 2.88], "O": [2.45, 2.5, 2.52, 2.56, 2.62, 3.0]}, "next_atom_beyond_those_A": 3.03, "Voronoi_volume_A3": 14.7, "Bader_charge_e": -0.85}, "levels": {"r²SCAN": {"highest_filled": {"eV": 0.27, "share_near_the_defect": 0.0}, "lowest_empty": {"eV": 4.12, "share_near_the_defect": 0.6}}}, "top_over_its_two_ends_eV": {"r²SCAN": [1.54, 1.42]}, "top_over_the_lowest_form_eV": {"r²SCAN": 1.56}}, {"hop": 2, "between_forms": ["E", "one that isn't listed"], "atoms_that_move_A": [["O", 2.05], ["O", 1.03]], "O_at_the_top": {"height_A": 0.59, "neighbours_A": {"Hf": [1.96, 1.98]}, "next_atom_beyond_those_A": 2.74, "Voronoi_volume_A3": 15.7, "Bader_charge_e": -1.33}, "levels": {"r²SCAN": {"highest_filled": {"eV": 0.29, "share_near_the_defect": 0.0}, "lowest_empty": {"eV": 3.96, "share_near_the_defect": 0.7}}}, "top_over_the_lowest_form_eV": {"r²SCAN": 1.56}}, {"hop": 3, "between_forms": ["one that isn't listed", "one that isn't listed"], "atoms_that_move_A": [["O", 2.24], ["O", 2.14], ["F", 1.0]], "F_at_the_top": {"height_A": 0.43, "neighbours_A": {"Hf": [2.15, 2.24, 2.26], "O": [2.42, 2.49, 2.59, 2.63]}, "next_atom_beyond_those_A": 2.74, "Voronoi_volume_A3": 13.4, "Bader_charge_e": -0.81}, "levels": {"r²SCAN": {"highest_filled": {"eV": 0.3, "share_near_the_defect": 0.0}, "lowest_empty": {"eV": 3.74, "share_near_the_defect": 0.87}}}, "top_over_the_lowest_form_eV": {"r²SCAN": 1.58}}, {"hop": 4, "between_forms": ["C", "one that isn't listed"], "atoms_that_move_A": [["O", 2.8]], "O_at_the_top": {"height_A": 1.73, "neighbours_A": {"Hf": [1.92, 2.17]}, "next_atom_beyond_those_A": 2.39, "Voronoi_volume_A3": 15.3, "Bader_charge_e": -1.31}, "levels": {"r²SCAN": {"highest_filled": {"eV": 0.27, "share_near_the_defect": 0.0}, "lowest_empty": {"eV": 4.2, "share_near_the_defect": 0.59}}, "HSE06": {"highest_filled": {"eV": 0.29, "share_near_the_defect": 0.0}, "lowest_empty": {"eV": 5.26, "share_near_the_defect": 0.6}}}, "top_over_the_lowest_form_eV": {"r²SCAN": 1.63}}, {"hop": 5, "between_forms": ["E", "D"], "atoms_that_move_A": [["O", 2.08]], "O_at_the_top": {"height_A": 1.05, "neighbours_A": {"Hf": [1.95, 1.98]}, "next_atom_beyond_those_A": 2.55, "Voronoi_volume_A3": 14.9, "Bader_charge_e": -1.34}, "levels": {"r²SCAN": {"highest_filled": {"eV": 0.29, "share_near_the_defect": 0.0}, "lowest_empty": {"eV": 3.81, "share_near_the_defect": 0.72}}, "HSE06": {"highest_filled": {"eV": 0.3, "share_near_the_defect": 0.0}, "lowest_empty": {"eV": 4.81, "share_near_the_defect": 0.74}}}, "top_over_its_two_ends_eV": {"r²SCAN": [0.15, 1.1]}, "top_over_the_lowest_form_eV": {"r²SCAN": 1.64}}], "lowest_route_along_[101]": {"hops_in_a_repeat": 19, "repeat_A": {"[101]": 3.22, "normal to [101]": 6.53}, "highest_hop": 5, "migration_barrier_eV": {"r²SCAN": 1.64, "HSE06": 1.68, "DD-PBE0": 1.67, "PBEsol": 1.58}}, "lowest_route_along_the_normal_to_[101]": {"hops_in_a_repeat": 19, "repeat_A": {"[101]": 3.22, "normal to [101]": 6.53}, "highest_hop": 5, "migration_barrier_eV": {"r²SCAN": 1.64, "HSE06": 1.68, "DD-PBE0": 1.67, "PBEsol": 1.58}}}], "result": {"in the perfect crystal": {"migration_barrier_eV": {"r²SCAN": 1.0, "HSE06": 1.03, "DD-PBE0": 1.02, "PBEsol": 0.96}}, "along [101]": {"migration_barrier_eV": {"r²SCAN": 1.64, "HSE06": 1.68, "DD-PBE0": 1.67, "PBEsol": 1.58}}, "along the normal to [101]": {"migration_barrier_eV": {"r²SCAN": 1.64, "HSE06": 1.68, "DD-PBE0": 1.67, "PBEsol": 1.58}}, "easiest_direction_less_the_perfect_crystal_eV": {"r²SCAN": 0.64, "HSE06": 0.65, "DD-PBE0": 0.64, "PBEsol": 0.63}, "agreement": "The methods agree on the sign. In r²SCAN, HSE06, DD-PBE0 and PBEsol the migration barrier is higher along the boundary. They span 0.02 eV, or 3% of the largest. A charged cell gives no segregation energy, so this doesn't say whether the boundary carries more or less than the crystal. A barrier can be higher only because the defect is bound.", "log10_rates": {"about": "The common logarithm of (kT/h) exp(−E/kT), per second, with that migration barrier as E. The prefactor is assumed, and entropies and correlation are left out, so it may be off by a few powers of ten. It's for a defect that is already there.", "at_400_C": {"easiest direction": {"r²SCAN": 0.9, "HSE06": 0.6, "DD-PBE0": 0.6, "PBEsol": 1.3, "spread": 0.7}, "perfect crystal": {"r²SCAN": 5.7, "HSE06": 5.4, "DD-PBE0": 5.5, "PBEsol": 6.0, "spread": 0.6}}, "at_1000_C": {"easiest direction": {"r²SCAN": 6.9, "HSE06": 6.8, "DD-PBE0": 6.8, "PBEsol": 7.2, "spread": 0.4}, "perfect crystal": {"r²SCAN": 9.5, "HSE06": 9.3, "DD-PBE0": 9.4, "PBEsol": 9.6, "spread": 0.3}}}}, "structures": {"of": "F in place of O, with one O vacancy, at the boundary, relaxed in r²SCAN", "cell_A": [[10.2331, -6.5272, 0.0], [9.9524, 6.5272, 0.0], [3.0351, 1.2752, 31.4417]], "boundary_at_z_A": 15.72, "symbols": "Hf Hf Hf Hf Hf Hf Hf Hf Hf Hf Hf Hf Hf Hf Hf O O O O O O O O O O O O O O O O O O O O O O O O O O O O O O O O O Hf Hf Hf Hf Hf Hf Hf Hf Hf Hf Hf Hf Hf Hf Hf Hf Hf Hf Hf Hf Hf Hf Hf Hf Hf Hf Hf Hf Hf Hf Hf Hf Hf Hf Hf Hf Hf Hf Hf Hf Hf Hf Hf Hf Hf Hf Hf Hf Hf Hf Hf Hf Hf Hf Hf Hf Hf Hf Hf Hf Hf Hf Hf Hf Hf Hf Hf Hf Hf Hf Hf Hf Hf Hf Hf Hf Hf Hf Hf Hf Hf Hf Hf Hf Hf Hf Hf Hf Hf Hf Hf Hf Hf Hf Hf Hf Hf Hf Hf Hf Hf Hf Hf Hf Hf O O O O O O O O O O O O O O O O O O O O O O O O O O O O O O O O O O O O O O O O O O O O O O O O O O O O O O O O O O O O O O O O O O O O O O O O O O O O O O O O O O O O O O O O O O O O O O O O O O O O O O O O O O O O O O O O O O O O O O O O O O O O O O O O O O O O O O O O O O O O O O O O O O O O O O O O O O O O O O O O O O O O O O O O O O O O O O O O O O O O O O O O O O O O O O O O O O O O O O O O O O O O O F", "lowest_form_A": [[6.44, 1.58, 0.52], [6.33, 5.41, 28.83], [8.05, 1.82, 29.11], [4.75, 2.41, 29.32], [9.6, 5.37, 29.49], [13.17, 1.58, 0.52], [13.06, 5.41, 28.83], [14.78, 1.82, 29.11], [11.48, 2.41, 29.32], [16.33, 5.37, 29.49], [19.9, 1.58, 0.52], [19.79, 5.41, 28.83], [21.51, 1.82, 29.11], [18.21, 2.41, 29.32], [23.06, 5.37, 29.49], [1.64, 0.7, 0.04], [6.51, 3.79, 0.26], [9.49, 5.94, 0.46], [11.15, 6.3, 28.29], [6.61, 3.23, 28.53], [6.54, 7.48, 28.91], [9.45, 7.44, 29.64], [9.53, 3.21, 29.77], [4.9, 4.57, 30.09], [7.65, 5.57, 30.31], [7.56, 2.6, 31.12], [8.37, 0.7, 0.04], [13.23, 3.79, 0.26], [16.22, 5.94, 0.46], [17.88, 6.3, 28.29], [13.34, 3.23, 28.53], [13.27, 7.48, 28.91], [16.18, 7.44, 29.64], [16.26, 3.21, 29.77], [11.63, 4.57, 30.09], [14.38, 5.57, 30.31], [14.29, 2.6, 31.12], [15.1, 0.7, 0.04], [19.96, 3.79, 0.26], [22.94, 5.94, 0.46], [24.6, 6.3, 28.29], [20.07, 3.23, 28.53], [20.0, 7.48, 28.91], [22.9, 7.44, 29.64], [22.98, 3.21, 29.77], [18.35, 4.57, 30.09], [21.11, 5.57, 30.31], [21.02, 2.6, 31.12], [4.77, 5.13, 0.73], [8.29, 4.44, 1.13], [3.26, 1.53, 1.24], [6.44, 5.66, 3.69], [8.23, 2.7, 3.96], [4.99, 2.06, 4.13], [3.24, 5.66, 4.39], [3.24, 3.24, 6.85], [5.0, 0.3, 7.09], [4.98, 6.17, 7.28], [6.74, 3.25, 7.54], [6.75, 0.82, 9.97], [4.99, 4.42, 10.25], [8.48, 3.77, 10.42], [3.52, 0.82, 10.66], [6.73, 4.94, 13.15], [8.45, 2.04, 13.28], [5.22, 1.33, 13.56], [3.52, 4.94, 13.86], [3.29, 2.44, 16.42], [8.29, 5.36, 16.53], [5.07, 5.86, 16.7], [6.75, 2.4, 17.11], [6.62, 4.81, 19.5], [8.36, 1.2, 19.77], [4.86, 1.9, 19.91], [9.85, 4.8, 20.13], [9.84, 7.19, 22.59], [4.85, 3.6, 22.85], [8.11, 4.24, 23.03], [6.35, 7.18, 23.28], [9.86, 3.05, 25.75], [8.12, 5.95, 25.97], [11.35, 6.63, 26.16], [6.36, 3.03, 26.4], [11.5, 5.13, 0.73], [15.02, 4.44, 1.12], [9.99, 1.53, 1.24], [13.17, 5.66, 3.69], [14.96, 2.7, 3.96], [11.72, 2.06, 4.13], [9.97, 5.66, 4.39], [9.97, 3.24, 6.85], [11.72, 0.3, 7.09], [11.71, 6.17, 7.28], [13.46, 3.24, 7.54], [13.46, 0.81, 9.98], [11.71, 4.42, 10.24], [15.2, 3.79, 10.4], [10.26, 0.82, 10.69], [13.44, 4.95, 13.15], [15.13, 2.02, 13.21], [11.93, 1.32, 13.66], [10.28, 4.92, 13.89], [10.13, 2.37, 16.39], [14.97, 5.45, 16.52], [11.64, 6.02, 16.72], [13.37, 2.62, 17.05], [13.34, 4.85, 19.5], [15.06, 1.18, 19.7], [11.58, 1.9, 19.93], [16.56, 4.8, 20.13], [16.57, 7.19, 22.6], [11.59, 3.6, 22.87], [14.84, 4.24, 23.04], [13.08, 7.19, 23.28], [16.59, 3.05, 25.75], [14.84, 5.95, 25.97], [18.08, 6.62, 26.16], [13.1, 3.03, 26.4], [18.22, 5.13, 0.73], [21.74, 4.44, 1.12], [16.72, 1.53, 1.24], [19.9, 5.66, 3.69], [21.68, 2.7, 3.96], [18.45, 2.06, 4.13], [16.7, 5.66, 4.39], [16.7, 3.24, 6.84], [18.45, 0.3, 7.08], [18.44, 6.17, 7.27], [20.19, 3.24, 7.53], [20.19, 0.82, 9.99], [18.44, 4.42, 10.23], [21.93, 3.78, 10.41], [17.0, 0.82, 10.69], [20.14, 4.93, 13.13], [21.89, 2.03, 13.25], [18.66, 1.34, 13.66], [16.98, 4.92, 13.87], [16.81, 2.42, 16.32], [21.46, 5.25, 16.42], [18.32, 5.98, 16.76], [20.02, 2.36, 17.05], [20.05, 4.82, 19.46], [21.78, 1.21, 19.72], [18.29, 1.88, 19.91], [23.28, 4.8, 20.09], [23.3, 7.19, 22.59], [18.31, 3.6, 22.86], [21.56, 4.24, 23.01], [19.82, 7.18, 23.3], [23.32, 3.05, 25.75], [21.58, 5.95, 25.97], [24.81, 6.63, 26.16], [19.83, 3.03, 26.4], [3.48, 3.57, 1.23], [6.7, 5.9, 1.58], [8.0, 2.42, 1.83], [5.22, 1.61, 2.15], [4.5, 5.57, 2.8], [8.45, 4.75, 3.18], [3.03, 1.31, 3.42], [6.28, 3.62, 3.84], [6.93, 1.17, 4.32], [3.48, 3.47, 4.72], [7.98, 6.56, 4.92], [5.17, 5.77, 5.3], [8.03, 3.13, 5.98], [5.22, 2.33, 6.35], [9.73, 5.42, 6.55], [3.05, 1.2, 7.0], [6.92, 5.28, 7.43], [6.98, 1.05, 7.86], [4.75, 4.16, 8.09], [8.68, 3.34, 8.45], [4.82, 0.71, 9.12], [5.22, 6.45, 9.52], [6.5, 3.0, 9.7], [9.77, 5.31, 10.13], [3.69, 2.86, 10.6], [6.96, 5.15, 11.02], [8.25, 1.74, 11.26], [5.48, 0.9, 11.63], [4.76, 4.85, 12.28], [8.72, 4.04, 12.63], [3.28, 0.61, 12.82], [6.5, 2.9, 13.2], [7.2, 0.55, 13.93], [3.45, 2.71, 14.28], [8.33, 5.8, 14.38], [5.44, 5.08, 14.76], [8.13, 3.19, 15.77], [10.23, 4.56, 16.11], [6.8, 6.87, 16.24], [9.67, 6.84, 16.92], [6.44, 4.54, 17.32], [8.59, 1.52, 17.61], [8.58, 4.84, 18.51], [4.62, 5.66, 18.82], [6.84, 2.62, 19.19], [6.78, 6.86, 19.46], [2.89, 2.78, 19.98], [9.59, 6.97, 20.42], [5.08, 3.91, 20.64], [7.9, 4.76, 21.03], [11.79, 7.26, 21.67], [4.62, 1.59, 22.03], [10.08, 5.0, 22.27], [6.81, 2.71, 22.63], [6.15, 5.14, 23.18], [9.62, 2.84, 23.57], [8.32, 6.27, 23.78], [11.13, 7.13, 24.15], [5.07, 3.09, 24.81], [7.87, 3.94, 25.17], [6.58, 7.39, 25.41], [10.07, 5.09, 25.73], [9.38, 7.51, 26.33], [6.14, 5.22, 26.66], [8.34, 2.13, 26.96], [4.41, 2.99, 27.34], [8.37, 5.27, 27.88], [10.2, 3.57, 1.23], [13.43, 5.9, 1.58], [14.73, 2.42, 1.83], [11.95, 1.61, 2.15], [11.23, 5.57, 2.79], [15.18, 4.75, 3.17], [9.76, 1.31, 3.42], [13.01, 3.62, 3.84], [13.66, 1.17, 4.32], [10.2, 3.47, 4.72], [14.7, 6.56, 4.92], [11.9, 5.77, 5.3], [14.76, 3.13, 5.97], [11.95, 2.33, 6.35], [16.46, 5.43, 6.55], [9.78, 1.2, 7.0], [13.65, 5.28, 7.43], [13.7, 1.05, 7.87], [11.47, 4.16, 8.09], [15.4, 3.34, 8.44], [11.54, 0.7, 9.13], [11.94, 6.45, 9.5], [13.22, 3.01, 9.7], [16.5, 5.32, 10.11], [10.42, 2.86, 10.6], [13.66, 5.17, 11.0], [14.97, 1.74, 11.22], [12.21, 0.91, 11.64], [11.49, 4.86, 12.29], [15.4, 4.06, 12.59], [9.99, 0.6, 12.84], [13.22, 2.91, 13.3], [13.95, 0.51, 13.93], [10.29, 2.68, 14.23], [15.04, 5.83, 14.36], [12.19, 5.17, 14.77], [12.19, 1.78, 15.72], [14.82, 3.38, 15.86], [16.91, 4.6, 16.09], [13.51, 6.98, 16.18], [16.39, 6.92, 16.85], [13.09, 4.66, 17.33], [14.94, 1.3, 17.35], [11.35, 2.57, 17.97], [15.29, 4.91, 18.5], [11.36, 5.73, 18.87], [13.58, 2.64, 19.16], [13.53, 6.88, 19.5], [9.62, 2.76, 20.12], [16.33, 6.98, 20.43], [11.82, 3.92, 20.65], [14.63, 4.75, 21.02], [18.52, 7.23, 21.71], [11.36, 1.58, 22.06], [16.8, 5.0, 22.27], [13.54, 2.71, 22.64], [12.88, 5.15, 23.18], [16.34, 2.84, 23.57], [15.06, 6.28, 23.78], [17.86, 7.13, 24.17], [11.8, 3.1, 24.82], [14.6, 3.94, 25.18], [13.32, 7.39, 25.41], [16.8, 5.09, 25.73], [16.11, 7.51, 26.34], [12.87, 5.22, 26.66], [15.07, 2.13, 26.96], [11.14, 2.99, 27.34], [15.1, 5.26, 27.88], [16.93, 3.57, 1.23], [20.16, 5.9, 1.58], [21.46, 2.42, 1.83], [18.68, 1.61, 2.14], [17.96, 5.57, 2.79], [21.91, 4.75, 3.18], [16.49, 1.31, 3.42], [19.74, 3.62, 3.84], [20.39, 1.17, 4.32], [16.93, 3.47, 4.71], [21.44, 6.56, 4.92], [18.63, 5.77, 5.3], [21.49, 3.13, 5.97], [18.68, 2.33, 6.34], [23.18, 5.42, 6.56], [16.51, 1.2, 7.0], [20.38, 5.28, 7.43], [20.43, 1.05, 7.86], [18.2, 4.16, 8.08], [22.13, 3.34, 8.45], [18.26, 0.7, 9.12], [18.67, 6.46, 9.51], [19.95, 3.01, 9.7], [23.23, 5.31, 10.12], [17.14, 2.86, 10.59], [20.4, 5.16, 11.0], [21.7, 1.74, 11.23], [18.93, 0.91, 11.63], [18.19, 4.86, 12.26], [22.17, 4.04, 12.6], [16.73, 0.57, 12.84], [19.96, 2.9, 13.2], [20.68, 0.55, 13.98], [16.85, 2.7, 14.17], [21.73, 5.79, 14.35], [18.89, 5.15, 14.73], [18.75, 2.24, 15.52], [21.49, 3.27, 15.81], [24.84, 2.53, 17.88], [20.13, 6.83, 16.23], [23.53, 4.85, 16.12], [19.73, 4.51, 17.33], [21.98, 1.53, 17.53], [18.01, 2.48, 17.93], [21.99, 5.03, 18.4], [18.07, 5.72, 18.87], [20.26, 2.61, 19.17], [20.25, 6.87, 19.55], [16.32, 2.75, 20.02], [23.05, 6.98, 20.39], [18.52, 3.91, 20.63], [21.36, 4.7, 20.97], [25.24, 7.24, 21.65], [18.07, 1.59, 22.04], [23.52, 5.0, 22.23], [20.26, 2.71, 22.63], [19.61, 5.14, 23.17], [23.08, 2.85, 23.56], [21.79, 6.26, 23.77], [24.59, 7.12, 24.15], [18.53, 3.1, 24.82], [21.33, 3.93, 25.17], [20.05, 7.39, 25.42], [23.53, 5.09, 25.73], [22.84, 7.51, 26.33], [19.6, 5.21, 26.66], [21.8, 2.13, 26.96], [17.87, 2.99, 27.34], [21.83, 5.26, 27.88], [5.43, 2.33, 15.51]], "top_of_the_easiest_route_A": [[6.44, 1.58, 0.52], [6.33, 5.41, 28.83], [8.05, 1.82, 29.11], [4.75, 2.41, 29.32], [9.6, 5.37, 29.49], [13.17, 1.58, 0.52], [13.06, 5.41, 28.83], [14.78, 1.82, 29.11], [11.48, 2.41, 29.32], [16.33, 5.37, 29.49], [19.9, 1.58, 0.52], [19.79, 5.41, 28.83], [21.51, 1.82, 29.11], [18.21, 2.41, 29.32], [23.06, 5.37, 29.49], [1.64, 0.7, 0.04], [6.51, 3.79, 0.26], [9.49, 5.94, 0.46], [11.15, 6.3, 28.29], [6.61, 3.23, 28.53], [6.54, 7.48, 28.91], [9.45, 7.44, 29.64], [9.53, 3.21, 29.77], [4.9, 4.57, 30.09], [7.65, 5.57, 30.31], [7.56, 2.6, 31.12], [8.37, 0.7, 0.04], [13.23, 3.79, 0.26], [16.22, 5.94, 0.46], [17.88, 6.3, 28.29], [13.34, 3.23, 28.53], [13.27, 7.48, 28.91], [16.18, 7.44, 29.64], [16.26, 3.21, 29.77], [11.63, 4.57, 30.09], [14.38, 5.57, 30.31], [14.29, 2.6, 31.12], [15.1, 0.7, 0.04], [19.96, 3.79, 0.26], [22.94, 5.94, 0.46], [24.6, 6.3, 28.29], [20.07, 3.23, 28.53], [20.0, 7.48, 28.91], [22.9, 7.44, 29.64], [22.98, 3.21, 29.77], [18.35, 4.57, 30.09], [21.11, 5.57, 30.31], [21.02, 2.6, 31.12], [4.76, 5.13, 0.73], [8.28, 4.45, 1.12], [3.26, 1.53, 1.24], [6.43, 5.66, 3.69], [8.22, 2.7, 3.96], [4.98, 2.06, 4.13], [3.24, 5.67, 4.38], [3.23, 3.25, 6.83], [4.98, 0.32, 7.08], [4.96, 6.19, 7.27], [6.72, 3.26, 7.52], [6.7, 0.84, 9.97], [4.96, 4.44, 10.23], [8.48, 3.8, 10.36], [3.52, 0.85, 10.68], [6.78, 4.97, 13.05], [8.38, 2.04, 13.18], [5.17, 1.38, 13.65], [3.4, 4.92, 13.79], [3.37, 2.46, 16.35], [8.39, 5.4, 16.57], [4.63, 6.04, 16.88], [6.61, 2.26, 17.04], [6.67, 4.84, 19.6], [8.37, 1.21, 19.72], [4.86, 1.91, 19.92], [9.88, 4.79, 20.14], [9.85, 7.19, 22.59], [4.86, 3.6, 22.87], [8.13, 4.23, 23.08], [6.36, 7.18, 23.3], [9.87, 3.04, 25.76], [8.12, 5.96, 25.98], [11.36, 6.62, 26.16], [6.37, 3.02, 26.41], [11.49, 5.13, 0.73], [15.01, 4.45, 1.12], [9.99, 1.53, 1.24], [13.16, 5.66, 3.69], [14.95, 2.7, 3.96], [11.71, 2.06, 4.13], [9.96, 5.67, 4.38], [9.96, 3.25, 6.83], [11.71, 0.32, 7.08], [11.69, 6.19, 7.28], [13.45, 3.26, 7.53], [13.44, 0.84, 9.99], [11.7, 4.45, 10.23], [15.18, 3.81, 10.4], [10.26, 0.84, 10.66], [13.43, 4.97, 13.14], [15.1, 2.05, 13.24], [11.88, 1.38, 13.67], [10.26, 4.94, 13.88], [10.08, 2.43, 16.39], [14.92, 5.38, 16.51], [11.7, 6.01, 16.73], [13.32, 2.46, 17.01], [13.35, 4.82, 19.48], [15.09, 1.24, 19.75], [11.6, 1.88, 19.9], [16.57, 4.81, 20.12], [16.58, 7.2, 22.59], [11.61, 3.59, 22.86], [14.85, 4.25, 23.02], [13.09, 7.18, 23.28], [16.59, 3.05, 25.75], [14.85, 5.95, 25.97], [18.08, 6.62, 26.16], [13.11, 3.03, 26.4], [18.22, 5.13, 0.73], [21.74, 4.45, 1.12], [16.72, 1.53, 1.24], [19.89, 5.66, 3.69], [21.68, 2.7, 3.96], [18.44, 2.06, 4.13], [16.69, 5.67, 4.39], [16.68, 3.25, 6.84], [18.44, 0.32, 7.08], [18.42, 6.19, 7.27], [20.17, 3.26, 7.52], [20.17, 0.84, 9.98], [18.42, 4.45, 10.22], [21.9, 3.8, 10.38], [16.97, 0.86, 10.67], [20.1, 4.98, 13.14], [21.83, 2.04, 13.24], [18.62, 1.36, 13.64], [16.95, 4.95, 13.85], [16.8, 2.56, 16.37], [21.6, 5.38, 16.51], [18.39, 5.98, 16.75], [20.09, 2.38, 17.02], [20.07, 4.8, 19.46], [21.81, 1.2, 19.7], [18.32, 1.89, 19.93], [23.27, 4.78, 20.13], [23.3, 7.19, 22.6], [18.32, 3.6, 22.86], [21.57, 4.24, 23.04], [19.82, 7.18, 23.28], [23.32, 3.04, 25.75], [21.58, 5.95, 25.97], [24.81, 6.62, 26.16], [19.83, 3.03, 26.4], [3.48, 3.58, 1.23], [6.7, 5.9, 1.58], [8.0, 2.43, 1.83], [5.22, 1.61, 2.14], [4.49, 5.58, 2.79], [8.44, 4.75, 3.17], [3.02, 1.32, 3.41], [6.27, 3.62, 3.82], [6.92, 1.18, 4.32], [3.46, 3.48, 4.71], [7.97, 6.57, 4.92], [5.16, 5.77, 5.29], [8.02, 3.16, 5.96], [5.2, 2.35, 6.34], [9.72, 5.44, 6.55], [3.03, 1.22, 6.98], [6.9, 5.3, 7.43], [6.95, 1.07, 7.85], [4.72, 4.18, 8.08], [8.66, 3.35, 8.42], [4.78, 0.74, 9.11], [5.19, 6.47, 9.51], [6.48, 3.04, 9.68], [9.75, 5.34, 10.09], [3.66, 2.89, 10.59], [6.93, 5.18, 10.98], [8.23, 1.77, 11.19], [5.46, 0.96, 11.62], [4.74, 4.88, 12.29], [8.68, 4.1, 12.56], [3.24, 0.62, 12.83], [6.49, 2.96, 13.22], [7.19, 0.58, 13.94], [3.4, 2.74, 14.14], [8.26, 5.82, 14.4], [5.32, 2.27, 15.52], [7.99, 3.39, 16.04], [10.28, 4.55, 16.07], [6.6, 6.15, 16.77], [9.76, 6.84, 16.95], [8.55, 1.45, 17.55], [4.66, 2.71, 17.91], [8.47, 4.83, 18.53], [4.66, 5.63, 18.83], [6.82, 2.68, 19.13], [6.78, 6.88, 19.59], [2.9, 2.75, 20.08], [9.6, 6.96, 20.42], [5.09, 3.93, 20.67], [7.91, 4.77, 21.08], [11.8, 7.23, 21.66], [4.64, 1.59, 22.03], [10.09, 4.99, 22.26], [6.82, 2.72, 22.64], [6.16, 5.14, 23.2], [9.63, 2.83, 23.58], [8.34, 6.27, 23.79], [11.14, 7.12, 24.15], [5.08, 3.09, 24.83], [7.88, 3.93, 25.19], [6.59, 7.39, 25.42], [10.08, 5.08, 25.73], [9.39, 7.51, 26.34], [6.14, 5.21, 26.66], [8.34, 2.13, 26.96], [4.41, 2.99, 27.34], [8.37, 5.26, 27.88], [10.2, 3.58, 1.23], [13.42, 5.9, 1.58], [14.73, 2.43, 1.83], [11.95, 1.61, 2.14], [11.22, 5.58, 2.79], [15.17, 4.75, 3.17], [9.75, 1.32, 3.41], [13.0, 3.62, 3.82], [13.65, 1.18, 4.32], [10.2, 3.48, 4.7], [14.7, 6.57, 4.92], [11.89, 5.77, 5.3], [14.74, 3.16, 5.97], [11.94, 2.34, 6.34], [16.44, 5.44, 6.55], [9.77, 1.22, 6.98], [13.64, 5.3, 7.44], [13.68, 1.06, 7.86], [11.46, 4.18, 8.08], [15.39, 3.35, 8.44], [11.52, 0.72, 9.11], [11.92, 6.48, 9.51], [13.21, 3.03, 9.7], [16.47, 5.34, 10.1], [10.4, 2.88, 10.58], [13.65, 5.19, 11.0], [14.96, 1.76, 11.23], [12.19, 0.92, 11.64], [11.46, 4.86, 12.27], [15.39, 4.08, 12.59], [9.97, 0.61, 12.81], [13.2, 2.92, 13.2], [13.94, 0.53, 14.02], [10.06, 2.71, 14.19], [15.04, 5.84, 14.36], [12.17, 5.24, 14.72], [12.02, 2.24, 15.52], [14.76, 3.34, 15.77], [16.9, 4.56, 16.12], [13.52, 6.93, 16.22], [16.4, 6.82, 16.88], [13.08, 4.6, 17.33], [15.26, 1.52, 17.43], [11.32, 2.57, 17.96], [15.3, 4.86, 18.49], [11.37, 5.7, 18.89], [13.57, 2.62, 19.16], [13.56, 6.88, 19.46], [9.62, 2.77, 20.08], [16.34, 7.01, 20.4], [11.83, 3.9, 20.65], [14.64, 4.77, 21.02], [18.53, 7.24, 21.68], [11.37, 1.57, 22.04], [16.81, 5.01, 22.26], [13.55, 2.71, 22.63], [12.89, 5.14, 23.19], [16.35, 2.84, 23.57], [15.07, 6.28, 23.77], [17.87, 7.13, 24.16], [11.81, 3.09, 24.82], [14.61, 3.94, 25.17], [13.32, 7.39, 25.41], [16.81, 5.09, 25.73], [16.11, 7.51, 26.34], [12.87, 5.21, 26.66], [15.07, 2.13, 26.96], [11.14, 2.99, 27.34], [15.1, 5.27, 27.88], [16.93, 3.58, 1.23], [20.15, 5.9, 1.58], [21.46, 2.43, 1.83], [18.68, 1.61, 2.14], [17.95, 5.58, 2.79], [21.9, 4.75, 3.17], [16.48, 1.32, 3.41], [19.73, 3.62, 3.82], [20.38, 1.18, 4.32], [16.92, 3.48, 4.71], [21.43, 6.56, 4.92], [18.62, 5.77, 5.29], [21.47, 3.15, 5.96], [18.66, 2.34, 6.34], [23.17, 5.44, 6.55], [16.49, 1.22, 6.98], [20.36, 5.3, 7.43], [20.41, 1.06, 7.85], [18.18, 4.18, 8.07], [22.11, 3.35, 8.43], [18.24, 0.73, 9.11], [18.65, 6.47, 9.49], [19.93, 3.03, 9.68], [23.2, 5.34, 10.12], [17.13, 2.89, 10.59], [20.36, 5.18, 10.99], [21.67, 1.77, 11.23], [18.9, 0.91, 11.61], [18.16, 4.9, 12.26], [22.1, 4.09, 12.58], [16.7, 0.59, 12.84], [19.9, 2.93, 13.23], [20.62, 0.55, 13.92], [16.85, 2.7, 14.18], [21.72, 5.84, 14.34], [18.84, 5.17, 14.73], [18.66, 2.01, 15.6], [21.5, 3.26, 15.76], [23.6, 4.64, 15.98], [20.19, 6.88, 16.2], [22.97, 6.91, 17.03], [19.79, 4.55, 17.32], [22.04, 1.55, 17.55], [18.03, 2.51, 17.96], [22.02, 4.83, 18.48], [18.09, 5.69, 18.88], [20.28, 2.6, 19.16], [20.27, 6.85, 19.51], [16.34, 2.78, 20.09], [23.08, 6.96, 20.4], [18.55, 3.9, 20.65], [21.36, 4.72, 21.01], [25.24, 7.24, 21.68], [18.09, 1.58, 22.06], [23.53, 5.0, 22.27], [20.27, 2.7, 22.64], [19.62, 5.14, 23.18], [23.08, 2.83, 23.57], [21.79, 6.27, 23.78], [24.59, 7.13, 24.16], [18.53, 3.1, 24.82], [21.34, 3.93, 25.18], [20.05, 7.39, 25.42], [23.54, 5.08, 25.73], [22.84, 7.51, 26.34], [19.6, 5.21, 26.66], [21.8, 2.13, 26.96], [17.87, 2.99, 27.34], [21.83, 5.26, 27.88], [5.44, 5.14, 14.71]]}, "notes_on_the_results": {"doubts": ["For F in place of O, with one O vacancy, at the boundary: the two grains differ in potential, which draws its charge to one side, and which a real boundary's space charge would partly screen."]}, "run_times": ["search for forms and paths on the learned potential PET-MAD (359 atoms): 15,004 s on 16 vCPUs (Intel Xeon).", "r²SCAN relaxations of forms, paths and saddles in the DFT code, 60 runs (359 atoms): 31 to 178 s each on one H100.", "search for forms and paths on the learned potential PET-MAD, 13 runs (239 to 359 atoms): 5 to 7,317 s each on 8 vCPUs (AMD EPYC, Intel Xeon).", "r²SCAN single point, with a search for lower electronic states, in the DFT code, 10 runs (359 atoms): 58 to 77 s each on one H100.", "HSE06 stresses of the perfect crystal, for its lattice, in the DFT code (12 atoms): 42 s on 16 vCPUs (AMD EPYC).", "HSE06 single point, with a search for lower electronic states, in the DFT code, 8 runs (239 to 359 atoms): 80 to 199 s each on one H100.", "r²SCAN electronic permittivity of the perfect crystal (12 atoms): 29 s on 16 vCPUs (AMD EPYC).", "DD-PBE0 stresses of the perfect crystal, for its lattice, in the DFT code (12 atoms): 34 s on 16 vCPUs (AMD EPYC).", "DD-PBE0 single point, with a search for lower electronic states, in the DFT code, 8 runs (239 to 359 atoms): 92 to 239 s each on one H100.", "PBEsol stresses of the perfect crystal, for its lattice, in the DFT code (12 atoms): 10 s on 16 vCPUs (AMD EPYC).", "PBEsol single point, with a search for lower electronic states, in the DFT code, 9 runs (239 to 360 atoms): 16 to 40 s each on one H100.", "r²SCAN single point, with a search for lower electronic states, in the DFT code (360 atoms): 1,355 s on 60 vCPUs (AMD EPYC).", "HSE06 single point, with a search for lower electronic states, in the DFT code, 2 runs (240 to 360 atoms): 86 to 177 s each on one H200.", "DD-PBE0 single point, with a search for lower electronic states, in the DFT code, 2 runs (240 to 360 atoms): 99 to 208 s each on one H200.", "r²SCAN band edges of the perfect crystal (12 atoms): 4 s on 16 vCPUs (AMD EPYC).", "HSE06 band edges of the perfect crystal (12 atoms): 14 s on 16 vCPUs (AMD EPYC).", "DD-PBE0 band edges of the perfect crystal (12 atoms): 16 s on 16 vCPUs (AMD EPYC).", "PBEsol band edges of the perfect crystal (12 atoms): 4 s on 16 vCPUs (AMD EPYC).", "r²SCAN relaxations of forms, paths and saddles in the DFT code, 30 runs (239 atoms): 131 to 2,693 s each on 16 vCPUs (AMD EPYC 9755, Intel Xeon 6975P-C, Intel Xeon Platinum 8375C, Intel Xeon Platinum 8488C).", "r²SCAN single point, with a search for lower electronic states, in the DFT code, 11 runs (239 to 240 atoms): 547 to 835 s each on 32 vCPUs (AMD EPYC 9755, Intel Xeon 6975P-C).", "PBEsol single point, with a search for lower electronic states, in the DFT code (240 atoms): 21 s on one H200."]}